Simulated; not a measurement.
{"formula": "NaGaSeS", "space_group": "I2_12_12_1", "property": "Bader charges", "method": {"name": "r²SCAN+rVV10, with Bader's analysis of the density", "program": "our DFT code", "known_error": "In our tests on over 100 crystals, our DFT code's and VASP's mean charges of an element differed by 0.01 e in the median, and by about 0.3 e at most, in perchlorates, where our DFT code's match a calculation with all the electrons."}, "notes": ["A Bader charge is not an oxidation state: in a salt it's usually smaller, and in an alloy it also counts how the atoms share the space.", "Our own script averages the atoms' charges, and gives any maximum of the density on a bond between two like atoms of a non-metal or metalloid to those atoms.", "The remaining notes are on the crystal's structure and ground state.", "The gap in r²SCAN+rVV10 is typically 20 to 30% too narrow, by our tests."], "values": {"mean_charges_e": {"Na": 0.86, "Ga": 1.22, "Se": -0.99, "S": -1.09}, "mean_basin_volumes_Å3": {"Na": 10.2, "Ga": 13.4, "Se": 38.3, "S": 33.8}}, "structure": {"cell": {"a": 6.406, "b": 6.558, "c": 9.104}, "sites": [["Na", "4c", 0, 0.25, 0.0983], ["Ga", "4c", 0, 0.25, 0.6198], ["Se", "4a", 0.7006, 0, 0.25], ["S", "4b", 0.25, 0.9333, 0]], "relaxed_in": "r²SCAN+rVV10", "starting_structure": "a calculated one from the Open Quantum Materials Database"}, "ground_state": {"method": "r²SCAN+rVV10", "program": "our DFT code", "energy_above_hull_meV_per_atom": 7, "magnetic_order": "none"}, "run_times": {"this_property": ["Our DFT code, r²SCAN+rVV10 single point with Bader charges (8 atoms, 192 k-points): 32 s on 4 vCPUs (Intel Xeon)."]}}